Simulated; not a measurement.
{"formula": "Cu2CdGeTe2S2", "space_group": "C2", "property": "point defect", "of": {"defect": "Li on Cd's site"}, "method": {"name": "r²SCAN supercell at one k-point, searched from several starting structures in PBEsol, corrected for its size, and set against HSE06's band edges", "program": "VASP 6.6.1, with our DFT code for the band edges and the permittivity, and pydefect 0.10.1 for the correction", "known_error": "Twenty-four acceptors' levels were 0.26 eV from measured ones on average, and mostly too deep; formation energies were 0.5 eV off for Schottky and Frenkel pairs, nearly all in halides, and a like calculation of neutral oxygen vacancies was 0.8 eV off."}, "notes": ["Only the nearest neighbours are listed, so longer bonds may be left out.", "The remaining notes are on the crystal's structure and ground state.", "r²SCAN puts Cu's and Ag's filled d levels too high, so such a compound's gap is typically 0.6 to 1.1 eV too narrow, and can close."], "caution": "Some of these results are doubtful; see the notes after them.", "values": {"host_band_gap_eV": 1.04, "stable_charges": [0, -1], "transition_levels": [{"charges": "0/-1", "above_valence_band_eV": 0.04, "below_conduction_band_eV": 1.01, "kind": "shallow acceptor"}], "formation_energy_with_fermi_level_at_valence_band_top_eV": {"0": 0.68, "-1": 0.72}, "formation_energy_with_fermi_level_in_mid_gap_eV": 0.2, "growth_for_these_energies": {"favours_the_defect": "most", "chemical_potentials_from_elements_at_0_K_eV": {"Li": -2.08, "Cd": -1.0}, "in_equilibrium_with": ["the phases into which the crystal would decompose, in its place", "solid CdTe from the Materials Project", "solid GeTe from Alexandria", "solid Cu₅Ge₂S₇ (structure by analogy)", "solid Cu₅Ge₂Te₇ (structure by analogy)", "solid Li₂CdGeS₄ from the Materials Project"]}}, "structure": {"cell": {"a": 12.505, "b": 5.831, "c": 5.839, "beta": 116.08}, "sites": [["Cu", "4c", 0.2502, 0, 0.3031], ["Cd", "2a", 0, 0.479, 0], ["Ge", "2b", 0, 0.0397, 0.5], ["Te", "4c", 0.142, 0.7794, 0.8721], ["S", "4c", 0.1306, 0.2427, 0.3984]], "relaxed_in": "r²SCAN", "starting_structure": "a calculated one from the Open Quantum Materials Database"}, "ground_state": {"method": "r²SCAN", "program": "our DFT code", "energy_above_hull_meV_per_atom": 41, "magnetic_order": "none"}, "notes_on_the_results": {"notes": ["Charges from +1 to −1 were calculated, in a supercell of 48 atoms whose images lie 10.8 Å apart. There, at one mean-value k-point, away from Γ, VASP relaxed ten defect structures with PBEsol, and then, with r²SCAN, the best at each charge that the defect held. A relaxation stops, often at its first step in the second functional, once it is predicted to gain under 4 meV more in the first or 8 meV in the second, and that gain is counted. One that runs out of steps may have up to 50 meV left. The size correction (after Kumagai and Oba) uses a static permittivity of 12.1 to 13.6 by axis, from our DFT code's perturbation theory with r²SCAN. That functional gives this crystal a direct gap of only 0.41 eV, so the permittivity is a rough one, from a coarse k-mesh that avoids the points of high symmetry.", "Aligned by the mean electrostatic potential, HSE06's valence-band top lies 0.51 eV below r²SCAN's, and its conduction-band bottom 0.12 eV above r²SCAN's, whose gap is 0.41 eV with the supercell's settings. These values leave out spin–orbit coupling, which narrows the ground state's gap by 0.05 eV. Unless it is said below, a deep level stays put while those edges move, so its depth changes by that edge's shift.", "The level (0/−1) is shallow: no deeper state of its hole was found by a search that began in PBEsol, and a hydrogen-like model with a calculated band mass of 0.45 free-electron masses binds it by roughly 0.036 eV.", "At a charge of −1, it has 2 S at 2.45 Å and 2 Te at 2.84 Å, where Cd had 2 S at 2.58 Å and 2 Te at 2.82 Å.", "These energies put the crystal 41 meV per atom above its competing phases of other formulas, so it is taken as level with them, which narrows the chemical potentials' range or fixes them.", "These numbers aren't settled, and are only for information. With the Fermi level at the valence-band top, the formation energy came out at 3.63 eV at a charge of +1.", "With the Fermi level less than 0.33 eV below the conduction-band bottom its energy is below zero, so it would form until it had pushed the Fermi level back."]}, "run_times": {"this_property": ["Our DFT code, r²SCAN single point (8 atoms, 48 k-points): 9 s on 4 vCPUs (AMD EPYC).", "Our DFT code, HSE06 single point with band energies (8 atoms, 75 k-points, bands at 1 k-point): 76 s on 16 vCPUs (AMD EPYC).", "Our DFT code, r²SCAN single point with band energies (8 atoms, 5×5×5 k-mesh, bands at 4 k-points): 16 s on 4 vCPUs (AMD EPYC).", "Our DFT code, r²SCAN DFPT permittivity and Born charges with their ground state (8 atoms, 48 k-points): 2.9 min on 16 vCPUs (AMD EPYC).", "Our DFT code, r²SCAN DFPT Γ-point phonons with their ground state (8 atoms, 48 k-points): 14 min on 16 vCPUs (AMD EPYC).", "pydefect, finite-size charge corrections, 9 runs: 2 to 3 s each on 4 vCPUs (AMD EPYC), summing to 21 s.", "Its runs, timed or not, include those on the perfect crystal, and any on an element, but not those behind its hull of competing phases."]}}